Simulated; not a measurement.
{"formula": "NiSnGe", "space_group": "Pnma", "property": "plasma frequency and Fermi velocity", "method": {"name": "r²SCAN", "program": "The DFT code and BoltzTraP2 26.3.1", "known_error": "In our tests on 28 metals, its plasma frequencies missed the measured ones by 13% in the median and were mostly too high, most of all in the magnets Fe and FeSn, at 1.7 and 2.6 times the measured."}, "notes": ["BoltzTraP2 interpolated the bands from 1104 irreducible k-points. The sums over the Fermi surface are at 300 K, without spin–orbit coupling. The plasma frequency is Drude's, unscreened. All electrons are taken to have one mean free path λ, which isn't calculated. Correlations that make electrons heavier are left out.", "The remaining notes are on the crystal's structure and ground state.", "r²SCAN puts grey tin, the reference for Sn, about 0.1 eV per atom too far below white tin, the metal (against the real difference in Mehl et al., arXiv:2010.07168). So a metal's formation energy can be about 0.1 eV too high for each Sn atom, as our fit to measured intermetallics also finds, with a wide scatter. That changes its energy above the hull only where elemental Sn is a competing phase."], "values": {"plasma_frequency_eV": 5.43, "rms_fermi_velocity_1e5_m_per_s": 7.52, "resistivity_times_mean_free_path_1e-16_ohm_m2": 13.5, "lowest_plasma_frequency_eV": 5.19, "highest_plasma_frequency_eV": 5.68, "resistivity_times_mean_free_path_along_best_axis_1e-16_ohm_m2": 12.4, "resistivity_times_mean_free_path_along_worst_axis_1e-16_ohm_m2": 14.7}, "structure": {"cell": {"a": 8.521, "b": 4.191, "c": 5.962}, "sites": [["Ni", "4c", 0.1164, 0.25, 0.2316], ["Sn", "4c", 0.3683, 0.25, 0.9943], ["Ge", "4c", 0.3781, 0.25, 0.4945]], "relaxed_in": "r²SCAN", "starting_structure": "a calculated one from the Alexandria database"}, "ground_state": {"method": "r²SCAN", "program": "dft", "energy_above_hull_meV_per_atom": 88, "magnetic_order": "none"}, "notes_on_the_results": {"notes": ["The plasma frequency is 5.68 eV along c, 5.40 along b and 5.19 along a, with a root mean square of 5.43. On their own k-mesh, these sums have 0.35 states per eV and atom at the Fermi level.", "The resistivity times λ is 12.4 × 10⁻¹⁶ Ω m² along c, 13.6 along b and 14.7 along a, with a harmonic mean of 13.5."]}, "run_times": {"this_property": ["r²SCAN single point with band energies, 7 runs (12 atoms, 210 k-points): from 14 s (bands at 184 k-points) to 68 s (bands at 1,104 k-points) on 16 vCPUs (Intel Xeon), summing to 3.3 min.", "BoltzTraP2, band interpolation and Boltzmann transport, 4 runs (12 atoms, 8 bands): from 10 s (432 irreducible k-points) to 22 s (1,104 irreducible k-points) on 4 vCPUs (AMD EPYC), summing to 56 s.", "Together these used 56 vCPU-minutes."]}}